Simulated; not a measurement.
{"formula": "CsPt2Te3", "space_group": "R-3m", "property": "band gap under pressure", "method": {"name": "r²SCAN+rVV10, from cells of slightly less and more volume with the shape and atoms relaxed, at 0 K", "program": "dft", "known_error": "In our tests of r²SCAN on nine mostly stiff crystals without moments, the gap's dE/d ln V was on average 1.0 eV from the measured one and its dE/dP 7 meV per GPa, though a soft crystal's error per GPa can be many times that."}, "notes": ["The slopes leave out spin–orbit coupling, which can change them.", "The remaining notes are on the crystal's structure and ground state.", "Without spin–orbit coupling, a narrow gap in r²SCAN+rVV10 of a compound of Sb, Te, Hg or Tl can be too wide as well as too narrow.", "With spin–orbit coupling a gap in r²SCAN+rVV10 is usually too narrow, so it needn't be nearer the real one than the gap without."], "values": {"gap_slope_with_pressure_meV_per_GPa": -76.3, "gap_slope_with_log_volume_eV": 1.72, "least_direct_gap_slope_with_log_volume_eV": 1.72, "hydrostatic_bulk_modulus_GPa": 22.6}, "structure": {"cell": {"a": 7.957, "c": 21.312}, "sites": [["Cs", "6c", 0, 0, 0.2069], ["Pt", "3a", 0, 0, 0], ["Pt", "9e", 0.5, 0, 0], ["Te", "18h", 0.162, 0.838, 0.605]], "relaxed_in": "r²SCAN+rVV10", "starting_structure": "a calculated one, made by putting other elements into a structure from the Materials Project or the Crystallography Open Database and relaxing it with the learned potential PET-OMat"}, "ground_state": {"method": "r²SCAN+rVV10", "program": "dft", "energy_above_hull_meV_per_atom": 0, "band_gap_eV": 0.76, "band_gap_with_spin_orbit_eV": 0.56, "magnetic_order": "none"}, "notes_on_the_results": {"notes": ["With 2% less and more volume (steps of 0.02 in ln V), and the shape and atoms relaxed, the pressure changes by +0.48 and −0.42 GPa, which is a bulk modulus of 22.6 GPa. Each 1% of volume changes a by 0.10% and c by 0.80%.", "The r²SCAN+rVV10 gap changes by −38 meV when squeezed and by +31 meV when stretched, so dE/d ln V is 1.72 eV and dE/dP is −76.3 meV per GPa.", "The gap stays direct, so the least direct gap has nearly the same slope."]}, "run_times": {"this_property": ["r²SCAN+rVV10 relaxation in a fixed cell, 5 runs (12 atoms, 100 k-points): from 9 s to 19 s (both of those: 3 steps) on 16 vCPUs, summing to 67 s.", "r²SCAN+rVV10 single point with band energies, 3 runs (12 atoms, bands at 15 k-points): from 20 s (3×3×3 k-mesh) to 25 s (4×4×4 k-mesh) on 4 vCPUs (Intel Xeon), summing to 69 s.", "Together these used 22 vCPU-minutes."]}}